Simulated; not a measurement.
{"formula": "SrMnIrGe2", "space_group": "I-4m2", "property": "altermagnetism and spin splitting", "method": {"name": "r²SCAN", "program": "dft", "known_error": "Its classing of a given order agreed with a second analysis for all 137 antiferromagnets in our tests, so it is as sure as the calculated order and structure."}, "notes": ["The values leave out spin–orbit coupling.", "The remaining notes are on the crystal's structure and ground state.", "r²SCAN can give a metal moments that are too large, or that the real one lacks, and can choose the wrong order."], "caution": "The crystal's structure or ground state is in some doubt; see the notes after the results.", "values": {"is_altermagnet": false, "largest_spin_moment_within_a_sphere_μB": 3.46}, "structure": {"cell": {"a": 4.138, "c": 11.2}, "sites": [["Sr", "2a", 0, 0, 0], ["Mn", "2c", 0, 0.5, 0.25], ["Ir", "2d", 0, 0.5, 0.75], ["Ge", "4e", 0, 0, 0.3742]], "relaxed_in": "r²SCAN", "starting_structure": "a calculated one from the Alexandria database"}, "ground_state": {"method": "r²SCAN", "program": "dft", "energy_above_hull_meV_per_atom": 26, "magnetic_order": "antiferromagnetic"}, "notes_on_the_results": {"notes": ["In the calculated order, spins are opposed in 1/4 of the Mn–Mn pairs at 4.14 Å and in half at 5.85 Å. The real crystal's pattern can be another.", "It isn't an altermagnet, since a translation takes one spin's atoms to the other's, which makes the two spins' bands the same at every k-point. None of the orders that were searched is one.", "The remaining notes are on the crystal's structure and ground state.", "In its magnetic order, a distortion shifts atoms by up to 0.03 Å, which is averaged out in the structure that is given."]}}